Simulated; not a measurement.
{"formula": "CsGaVF6", "space_group": "P312", "property": "electric field gradients and quadrupole couplings", "method": {"name": "r²SCAN+U (U = 1 eV on V)", "program": "dft", "known_error": "In our tests on 74 crystals, none a known magnet or with a U, 83 quadrupole couplings lay typically 10% from the measured ones, but small ones can be far off, and in four salts with nearly degenerate d orbitals Fe's Mössbauer splittings were mostly 1.6 to 3 times too large."}, "notes": ["The gradients are for atoms at rest. Vzz is the tensor's principal value of largest size. A coupling is the size of eQVzz/h, for the isotope's tabulated quadrupole moment Q (Stone, IAEA, INDC(NDS)-0833, 2021).", "The gradients are those of the magnetic state, whose order, uneven filling of the orbitals or slight distortion can give a site a gradient or an asymmetry that the structure's symmetry forbids. Where it makes a site's atoms differ, the largest is given. An NQR line leaves out the hyperfine field of that order, which would split it.", "The remaining notes are on the crystal's structure and ground state.", "In our tests on five chlorides and bromides, the gap in r²SCAN with a U was up to 1.5 eV too narrow. We have tested no fluoride, whose gap may be several eV too narrow.", "r²SCAN+U can choose the wrong magnetic order, or give one to a crystal that really has none."], "caution": "The crystal's structure or ground state is in some doubt; see the notes after the results.", "structure": {"cell": {"a": 5.374, "c": 6.5}, "sites": [["Cs", "1a", 0, 0, 0], ["Ga", "1d", "1/3", "2/3", 0.5], ["V", "1f", "2/3", "1/3", 0.5], ["F", "6l", 0.0262, 0.3895, 0.3357]], "relaxed_in": "r²SCAN+U (U = 1 eV on V)", "starting_structure": "a calculated one from the Alexandria database"}, "values": {"sites": {"Cs": {"Vzz_1e21_V_per_m2": -12.5, "asymmetry": 0.0, "isotope": "133Cs", "quadrupole_coupling_size_MHz": 1.03, "highest_NQR_line_MHz": 0.222}, "Ga": {"Vzz_1e21_V_per_m2": 1.0, "asymmetry": 0.0, "Vzz_axis": "along c", "isotope": "69Ga", "quadrupole_coupling_size_MHz": 4.13, "highest_NQR_line_MHz": 2.07}, "V": {"Vzz_1e21_V_per_m2": 1.42, "asymmetry": 0.0, "isotope": "51V", "quadrupole_coupling_size_MHz": 1.79, "highest_NQR_line_MHz": 0.383}, "F": {"Vzz_1e21_V_per_m2": 7.75, "asymmetry": 0.68}}}, "ground_state": {"method": "r²SCAN+U", "program": "dft", "energy_above_hull_meV_per_atom": 32, "magnetic_order": "antiferromagnetic", "kind_of_order_is_decided_in_this_method": false}, "notes_on_the_results": {"notes": ["By Löwdin's projections, Ga's p orbital along the axis of Vzz holds 0.36 electrons, and the two across it 0.38 each on average. These counts move charge from anions to cations, so they compare only between sites with like neighbours, and to about 0.03 electron. In our tests an imbalance of under 0.2 electron followed the gradient poorly.", "The remaining notes are on the crystal's structure and ground state.", "The magnetic order is undecided, since the lowest states are too close to rank with confidence.", "The gap depends on the order: in r²SCAN+U and on the same k-points, another state, with a net moment of 3.0 μB per formula unit, has a gap that is 0.06 eV narrower."]}, "run_times": {"this_property": ["r²SCAN+U single point with electric field gradients (18 atoms, 162 k-points, spin-polarised): 72 s on 16 vCPUs (Intel Xeon).", "r²SCAN+U single point (18 atoms, 162 k-points, spin-polarised): 2.2 min on 16 vCPUs (Intel Xeon).", "Together these used 55 vCPU-minutes."]}}